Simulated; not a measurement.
{"formula": "MgPd2Si2", "space_group": "Fmmm", "property": "plasma frequency and Fermi velocity", "method": {"name": "r²SCAN", "program": "The DFT code and BoltzTraP2 26.3.1", "known_error": "In our tests on 28 metals, its plasma frequencies missed the measured ones by 13% in the median and were mostly too high, most of all in the magnets Fe and FeSn, at 1.7 and 2.6 times the measured."}, "notes": ["BoltzTraP2 interpolated the bands from 450 irreducible k-points. The sums over the Fermi surface are at 300 K, without spin–orbit coupling. The plasma frequency is Drude's, unscreened. All electrons are taken to have one mean free path λ, which isn't calculated. Correlations that make electrons heavier are left out."], "structure": {"cell": {"a": 5.63, "b": 5.983, "c": 9.698}, "sites": [["Mg", "4a", 0, 0, 0], ["Pd", "8f", 0.25, 0.25, 0.25], ["Si", "8i", 0, 0, 0.3834]], "relaxed_in": "r²SCAN", "starting_structure": "a calculated one from the Alexandria database"}, "values": {"plasma_frequency_eV": 5.16, "rms_fermi_velocity_1e5_m_per_s": 7.05, "resistivity_times_mean_free_path_1e-16_ohm_m2": 13.5, "lowest_plasma_frequency_eV": 4.48, "highest_plasma_frequency_eV": 5.75, "resistivity_times_mean_free_path_along_best_axis_1e-16_ohm_m2": 11.4, "resistivity_times_mean_free_path_along_worst_axis_1e-16_ohm_m2": 17.0}, "ground_state": {"method": "r²SCAN", "program": "dft", "energy_above_hull_meV_per_atom": 67, "magnetic_order": "none"}, "notes_on_the_results": {"notes": ["The plasma frequency is 5.75 eV along b, 5.18 along c and 4.48 along a, with a root mean square of 5.16. On their own k-mesh, these sums have 0.34 states per eV and atom at the Fermi level.", "The resistivity times λ is 11.4 × 10⁻¹⁶ Ω m² along b, 13.2 along c and 17.0 along a, with a harmonic mean of 13.5."]}, "run_times": {"this_property": ["r²SCAN single point with band energies, 3 runs (5 atoms, 512 k-points): from 14 s (bands at 175 k-points) to 17 s (bands at 320 k-points) on 4 vCPUs (AMD EPYC), summing to 45 s.", "BoltzTraP2, band interpolation and Boltzmann transport, 2 runs (5 atoms, 4 bands): 7 s (175 irreducible k-points) and 8 s (450 irreducible k-points) on 4 vCPUs (AMD EPYC).", "Together these used 4.0 vCPU-minutes."]}}